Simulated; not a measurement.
{"formula": "Ba4SrSn5O15", "space_group": "P4/mmm", "property": "Mössbauer parameters", "of": {"nucleus": "119Sn"}, "method": {"name": "r²SCAN", "program": "dft", "known_error": "In our tests its isomer shifts missed 27 measured ones by 0.12 mm/s on average, and its splittings were typically a quarter off, and too large for tin(II)."}, "notes": ["The parameters are for atoms at rest. Velocities are for the γ ray of 23.87 keV. The splitting has the sign of eQVzz, for the excited level's tabulated quadrupole moment Q of −132 mb (Stone, IAEA, INDC(NDS)-0833, 2021). A site's number counts its element's sites in the structure's order.", "The isomer shift is against CaSnO₃ or SnO₂, from the density at the nucleus by a straight line that is fitted to the measured shifts of 27 sites. How well it ranks similar crystals hasn't been tested.", "Spin–orbit coupling is left out, which can move the gradients at and beside Sn. In our tests it moved some heavy elements' by next to nothing, and Bi's in Bi₂Se₃ by over half.", "The remaining notes are on the crystal's structure and ground state.", "The gap of an oxide of Zn, Cd, In or tetravalent Sn in r²SCAN is often half the real one."], "values": {"sites": {"Sn1": {"isomer_shift_mm_per_s": 0.01, "quadrupole_splitting_mm_per_s": -0.07, "Vzz_1e21_V_per_m2": 0.83, "asymmetry": 0, "Vzz_axis": "along c (towards a neighbouring O)"}, "Sn2": {"isomer_shift_mm_per_s": -0.01, "quadrupole_splitting_mm_per_s": 0.11, "Vzz_1e21_V_per_m2": -1.33, "asymmetry": 0, "Vzz_axis": "along c (towards a neighbouring O)"}, "Sn3": {"isomer_shift_mm_per_s": 0.01, "quadrupole_splitting_mm_per_s": -0.06, "Vzz_1e21_V_per_m2": 0.78, "asymmetry": 0, "Vzz_axis": "along c (towards a neighbouring O)"}}, "mean_isomer_shift_mm_per_s": 0.0}, "structure": {"cell": {"a": 4.117, "c": 20.585}, "sites": [["Ba", "2g", 0, 0, 0.1979], ["Ba", "2g", 0, 0, 0.3994], ["Sr", "1a", 0, 0, 0], ["Sn", "1d", 0.5, 0.5, 0.5], ["Sn", "2h", 0.5, 0.5, 0.098], ["Sn", "2h", 0.5, 0.5, 0.2989], ["O", "1c", 0.5, 0.5, 0], ["O", "2e", 0, 0.5, 0.5], ["O", "2h", 0.5, 0.5, 0.1985], ["O", "2h", 0.5, 0.5, 0.3995], ["O", "4i", 0, 0.5, 0.0963], ["O", "4i", 0, 0.5, 0.2988]], "relaxed_in": "r²SCAN", "starting_structure": "a calculated one from the Materials Project"}, "ground_state": {"method": "r²SCAN", "program": "dft", "energy_above_hull_meV_per_atom": 7, "magnetic_order": "none"}, "notes_on_the_results": {"notes": ["By Löwdin's projections, Sn1's valence shell holds 0.74 s and 1.50 p electrons, of which the p orbital along the axis of Vzz holds 0.50 electrons, and the two across it 0.50 each on average; Sn2's valence shell holds 0.73 s and 1.51 p electrons, of which the p orbital along the axis of Vzz holds 0.50 electrons, and the two across it 0.50 each on average; Sn3's valence shell holds 0.74 s and 1.50 p electrons, of which the p orbital along the axis of Vzz holds 0.50 electrons, and the two across it 0.50 each on average. These counts move charge from anions to cations, so they compare only between sites with like neighbours, and to about 0.03 electron. In our tests an imbalance of under 0.2 electron followed the gradient poorly. In a few test crystals an s electron was worth about +3.6 mm/s of shift, and a p electron −0.4."]}, "run_times": {"this_property": ["r²SCAN single point with electric field gradients (25 atoms, 128 k-points): 21 s on 4 vCPUs (AMD EPYC).", "r²SCAN single point (25 atoms, 128 k-points): 35 s on 4 vCPUs (AMD EPYC).", "Together these used 3.7 vCPU-minutes."]}}